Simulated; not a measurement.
{"title": "Later ligand exchange, on amorphous SiO₂ with 4.1 OH per nm²: first Sb(NMe₂)₃ binds at O–H and loses NMe₂ as HNMe₂; and in this step the grafted group loses NMe₂ as HNMe₂ to another O–H", "sort": "later ligand exchange", "process": "Steps of this sort occur in a precursor's half-cycle of atomic layer deposition. These molecules and this surface are one of many combinations that were calculated for comparison, and need not be a working process.", "equation": "O–H* + O–Sb(NMe₂)₂* → (O)₂Sb(NMe₂)* + HNMe₂", "notation": "A star marks what is bound to the surface. The atoms before a grafted atom count the surface's hydrogens that its ligands have taken, and it may be bonded to more. NMe₂ is dimethylamido.", "surface": "amorphous SiO₂ with 4.1 OH per nm², carrying the product of O–H* + Sb(NMe₂)₃ → O–Sb(NMe₂)₂* + HNMe₂. Its Sb atom is bonded to one O of the face's own", "molecules": ["Sb(NMe₂)₃, tris(dimethylamido)antimony", "HNMe₂, dimethylamine"], "series": [{"series": "on amorphous SiO₂ with 4.1 OH per nm²: first M(NMe₂)₃ binds at O–H and loses NMe₂ as HNMe₂; and in this step the grafted group loses NMe₂ as HNMe₂ to another O–H", "what_changes": "the central atom M", "here": "Sb"}, {"series": "on amorphous SiO₂ with 4.1 OH per nm²: first SbL₃ binds at O–H and loses L as HL; and in this step the grafted group loses L as HL to another O–H", "what_changes": "the ligand L", "here": "NMe₂"}], "method": {"slab": "The slab was cut from a glass that the learned potential PET-MAD-S 1.6 quenched from the melt, and that r²SCAN+rVV10 relaxed to zero stress. Its lower part is held, and the cut bonds there are capped with H or OH. That potential chose which silanols to condense, and annealed the top, and r²SCAN+rVV10 then chose among several forms. This is one patch of 1.5 nm² of one glass, whose sites differ from each other and from other patches'. It has strained small rings, and hollows about 5 Å deep. The first exchange was kept to silanols with another Si's within 3.2 Å, so that a second is in reach. For this record DFT relaxed all but the 34 held atoms of the slab's 119 (Si₂₉SbC₄H₂₃N₂O₆₀), in a periodic cell of 12.05 by 12.04 Å at 91° (1.45 nm²) that is 27.5 Å high.", "dft": "Plane-wave PAW DFT in our DFT code, with a cutoff of 540 eV (around which the plane waves fade out), the Γ point alone, Gaussian smearing of 0.01 eV and a dipole correction. Each gas is one molecule in a box, at the same cutoff. Structures were converged on r²SCAN+rVV10's own forces, to 0.03 eV/Å unless a doubt says otherwise, by our optimiser, in which a learned potential only chooses the next point. Each energy is then a single point with a search for lower electronic states, magnetic ones included. The values in HSE06-D3(BJ), rev-vdW-DF2, RPBE and ωB97M-V are such single points on r²SCAN+rVV10's structures, and not those methods' own minima or saddles. RPBE has no dispersion term, so can put a state that dispersion binds, as it does a large adsorbed molecule, far too high.", "search": "Paths were searched with the potential PET-MAD (PET-MAD-S 1.6, learned from r²SCAN without spin), with D3(BJ) added. From 4 choices of reacting atoms it relaxed 224 poses with the bonds half made, tried to climb from 33 of them to saddles, and drove the bonds from 20 other starts, and found 37 paths, repeats included. A second learned potential made 179 further searches for saddles. 4 of the lowest paths were then tried in DFT. The record gives one that runs downhill from the gas if there is one, and otherwise the lowest, preferring those without side reactions. Each saddle has a negative curvature in DFT, and was followed down on both sides. A lower path, or another reaction altogether, may exist.", "clusters": "A value “on a cluster” is the slab's in ωB97M-V, plus the named method's less ωB97M-V's on C2H13N2O2SbSi, which is cut from each structure around the reacting atoms, with H on its 6 cut bonds. A gas is its own cluster. Those runs are our DFT code's, all-electron and scalar-relativistic, with the functionals in x2c-TZVPPall with added diffuse functions, and with no counterpoise correction. CCSD(T) is on restricted Hartree–Fock orbitals, with a frozen core and frozen natural orbitals, in x2c-TZVPPall, and MP2 adds the step to x2c-QZVPPall with diffuse functions, without extrapolating. Whatever the cluster leaves out, such as most of a molecule's binding by dispersion, stays the hybrid's. As a test of the cut, the change from r²SCAN+rVV10 to ωB97M-V in the barrier differs by 0.02 eV between cluster and slab, or 10% of that value.", "zero_point_terms": "They are harmonic, from the vibrations of 15 atoms at and around the reacting bonds, with all the others held. Each is for r²SCAN+rVV10's own states, and needn't suit a method whose value is between others.", "warnings": "The optimiser's points go through the program's interface for dynamics, which can warn of a trajectory's energy whenever the search jumps to an unrelated structure. A real change of electronic state at a given structure shows against its single point, and is then listed as a doubt."}, "known_errors": ["This sort of step missed our check against measurements. Against 4 measured apparent activation energies, of silanes with silica's OH and of water with Al–CH₃, with zero-point terms added, r²SCAN+rVV10 was off by 0.27 eV on average (31% of their mean size), and too low in 2. On the same structures the error was 0.26 eV (30%) in HSE06-D3(BJ), 0.28 eV (33%) in rev-vdW-DF2, 0.48 eV (56%) in RPBE. Of 5 differences over 0.3 eV between those cases, r²SCAN+rVV10 had the right sign in 3, and was off by 0.45 eV (55%) on average. One reference was measured in supercritical CO₂, and one is our slope through two measured rates. No barrier of a metal precursor, or on a nitride, was checked. As a rough test of energies, one molecule's ligand exchanges in r²SCAN+rVV10 released this share of a whole cycle's measured heat, which includes the film's condensation: 72% for Al₂O₃.", "In 97 random steps of this kind, searched with one potential, a second search with twice the tries found a path more than 0.1 eV lower, or one with no barrier, in 16, where barriers averaged 0.9 eV. Three slower ones hadn't ended, and neither search can find a mechanism that wasn't among its routes.", "On our structures, mostly of non-metals, VASP's single points repeated 133 of r²SCAN+rVV10's barriers to 0.008 eV on average (1% of their mean size), and 159 reaction energies to 0.012 eV (1%). A finer k-mesh moved such values by under 0.01 eV on average (under 1%), and by 0.17 eV at most.", "Energies are electronic ones, extrapolated to no smearing, with no zero-point, thermal or entropy terms and no spin–orbit coupling. They hold for this slab and coverage, and the slab's size wasn't varied for this case."], "doubts": ["Some of these results are doubtful; see the notes after them."], "reacting_bonds": {"site_and_mechanism": "at an OH bonded to one Si, with that group's own hydrogen", "bonds_to_form": ["H93–N112", "Sb101–O92"], "bonds_to_break": ["O92–H93"], "bonds_free_to_break_or_stay": ["Sb101–N112"]}, "outcome": "One saddle was found on the path. The path's largest rise is from the path's end to the products apart.", "values": [{"quantity": "barrier", "definition": "The energy of the saddle less that of the surface before the step. The path itself starts 0.11 eV above the latter, and no barrier between those two was calculated.", "eV": {"r²SCAN+rVV10": 0.22, "CCSD(T) on a cluster": 0.29, "HSE06-D3(BJ)": 0.22, "rev-vdW-DF2": 0.18, "RPBE": 0.38, "ωB97M-V": 0.27}, "agreement": "The slab's 4 methods with dispersion span 0.09 eV, or 41% of r²SCAN+rVV10's value.", "zero_point_term_to_add_eV": {"r²SCAN+rVV10": -0.07}}, {"quantity": "reverse barrier", "definition": "The energy of the saddle less that of the path's end.", "eV": {"r²SCAN+rVV10": 0.25, "CCSD(T) on a cluster": 0.27, "HSE06-D3(BJ)": 0.19, "rev-vdW-DF2": 0.21, "RPBE": 0.0, "ωB97M-V": 0.27}, "agreement": "The slab's 4 methods with dispersion span 0.08 eV, or 32% of r²SCAN+rVV10's value.", "zero_point_term_to_add_eV": {"r²SCAN+rVV10": -0.14}}, {"quantity": "largest rise", "definition": "Each method's own largest rise from one state to a later one, between the reactants and the products, among the states that it calculated. In r²SCAN+rVV10 it's from the path's end to the products apart.", "eV": {"r²SCAN+rVV10": 0.85, "CCSD(T) on a cluster": 0.91, "HSE06-D3(BJ)": 0.82, "rev-vdW-DF2": 0.73, "RPBE": 0.38, "ωB97M-V": 0.83}, "agreement": "The slab's 4 methods with dispersion span 0.12 eV, or 14% of r²SCAN+rVV10's value.", "zero_point_term_to_add_eV": {"r²SCAN+rVV10": -0.11}}, {"quantity": "reaction energy", "definition": "The energy of the products apart less that of the surface before the step. It's negative where the step releases energy. The surface after was relaxed from this path's end, and may not be in its lowest form.", "eV": {"r²SCAN+rVV10": 0.82, "CCSD(T) on a cluster": 0.91, "HSE06-D3(BJ)": 0.82, "rev-vdW-DF2": 0.7, "RPBE": 0.17, "ωB97M-V": 0.83}, "agreement": "The slab's 4 methods with dispersion agree on the sign, and span 0.13 eV, or 16% of r²SCAN+rVV10's value. RPBE, without dispersion, has the same sign as r²SCAN+rVV10.", "zero_point_term_to_add_eV": {"r²SCAN+rVV10": -0.03}}, {"quantity": "reaction energy to the lowest product found", "definition": "The same equation's energy, to the lowest product of a separate search over sites and conformers, which a learned potential proposed and DFT relaxed. No path to that product was calculated. This case's series take this value. Its route or site, before it relaxed: at an OH bonded to one Si, with that group's own hydrogen. In it O96 is bonded to Si72 and Sb101; Sb101 is bonded to O100, N103 and O96.", "eV": {"r²SCAN+rVV10": 0.43, "HSE06-D3(BJ)": 0.45, "rev-vdW-DF2": 0.45, "RPBE": -0.21, "ωB97M-V": 0.34}, "agreement": "The slab's 4 methods with dispersion agree on the sign, and span 0.11 eV, or 26% of r²SCAN+rVV10's value. RPBE, without dispersion, has the opposite sign to r²SCAN+rVV10."}, {"quantity": "reaction energy before anything leaves", "definition": "The energy of the path's end less that of the surface before the step.", "eV": {"r²SCAN+rVV10": -0.02, "CCSD(T) on a cluster": 0.02, "HSE06-D3(BJ)": 0.03, "rev-vdW-DF2": -0.03, "RPBE": 0.38, "ωB97M-V": 0.0}, "agreement": "The slab's 4 methods with dispersion lie on both sides of zero, and span 0.06 eV.", "zero_point_term_to_add_eV": {"r²SCAN+rVV10": 0.08}}, {"quantity": "desorption energy of what leaves", "definition": "The energy of the products apart less that of the path's end. It includes the surface's relaxation afterwards, and no barrier to it was searched for.", "eV": {"r²SCAN+rVV10": 0.85, "CCSD(T) on a cluster": 0.88, "HSE06-D3(BJ)": 0.79, "rev-vdW-DF2": 0.73, "RPBE": -0.21, "ωB97M-V": 0.83}, "agreement": "The slab's 4 methods with dispersion agree on the sign, and span 0.12 eV, or 14% of r²SCAN+rVV10's value. RPBE, without dispersion, has the opposite sign to r²SCAN+rVV10.", "zero_point_term_to_add_eV": {"r²SCAN+rVV10": -0.11}}], "rate_constants": {"about": "log₁₀ of rates in s⁻¹ over one saddle at one site, by harmonic transition-state theory. Each takes its method's energies, and r²SCAN+rVV10's quantum vibrations of the atoms that the zero-point terms cover, with those under 50 cm⁻¹ raised to that. The spread is that of the methods with dispersion. It isn't the whole error, since tunnelling, other paths, anharmonic motion and the other atoms' entropy are left out. None is given where a barrier is too low for the theory, or from a molecule that the method binds by under 3kT. They haven't been checked against measurements, and aren't rates of growth or etching.", "tables": [{"of": "From the surface before the step over the saddle. The products lie above this saddle, so the whole step can be far slower.", "rates": [{"celsius": 100, "log10_per_second": {"r²SCAN+rVV10": 10.0, "CCSD(T) on a cluster": 9.2, "HSE06-D3(BJ)": 10.1, "rev-vdW-DF2": 10.7, "RPBE": 7.9, "ωB97M-V": 9.4}, "spread_in_decades": 1.5}, {"celsius": 200, "log10_per_second": {"r²SCAN+rVV10": 10.5, "CCSD(T) on a cluster": 9.8, "HSE06-D3(BJ)": 10.6, "rev-vdW-DF2": 11.0, "RPBE": 8.8, "ωB97M-V": 10.0}, "spread_in_decades": 1.2}, {"celsius": 300, "log10_per_second": {"r²SCAN+rVV10": 10.8, "CCSD(T) on a cluster": 10.2, "HSE06-D3(BJ)": 10.9, "rev-vdW-DF2": 11.2, "RPBE": 9.4, "ωB97M-V": 10.4}, "spread_in_decades": 1.0}, {"celsius": 400, "log10_per_second": {"r²SCAN+rVV10": 11.0, "CCSD(T) on a cluster": 10.5, "HSE06-D3(BJ)": 11.1, "rev-vdW-DF2": 11.4, "RPBE": 9.9, "ωB97M-V": 10.7}, "spread_in_decades": 0.9}]}, {"of": "Backwards from the path's end over the saddle. The molecule can desorb instead, so this doesn't rank gases by how readily they react.", "rates": [{"celsius": 100, "log10_per_second": {"r²SCAN+rVV10": 11.1, "CCSD(T) on a cluster": 10.9, "HSE06-D3(BJ)": 11.9, "rev-vdW-DF2": 11.6, "RPBE": null, "ωB97M-V": 10.7}, "spread_in_decades": 1.2}, {"celsius": 200, "log10_per_second": {"r²SCAN+rVV10": 11.4, "CCSD(T) on a cluster": 11.2, "HSE06-D3(BJ)": 12.1, "rev-vdW-DF2": 11.8, "RPBE": null, "ωB97M-V": 11.2}, "spread_in_decades": 0.9}, {"celsius": 300, "log10_per_second": {"r²SCAN+rVV10": 11.7, "CCSD(T) on a cluster": 11.5, "HSE06-D3(BJ)": null, "rev-vdW-DF2": 12.0, "RPBE": null, "ωB97M-V": 11.4}}, {"celsius": 400, "log10_per_second": {"r²SCAN+rVV10": 11.8, "CCSD(T) on a cluster": 11.7, "HSE06-D3(BJ)": null, "rev-vdW-DF2": 12.1, "RPBE": null, "ωB97M-V": 11.6}}]}]}, "notes": ["Where two minima follow each other on the path, the saddle between them wasn't located. They can differ in conformation or in bonding."], "states": {"about": "All of these are r²SCAN+rVV10's, unless a key names another method. An atom's number is its place in the cell, and a bonded neighbour is any atom within about 1.3 times the sum of the covalent radii, which at a saddle can be a mere contact. Energies count from the surface before the step, with any arriving gas far away. An imaginary wavenumber is from DFT's curvature along a direction that the optimiser's model gave, so its size is a lower limit. A slab's gap and edges are those of the whole thin slab at its k-points, surface states and underside included, so they aren't the material's own. Where a molecule has no bound empty level, its LUMO is a state of its box. The dipole is the whole cell's, and is positive where its positive end is on top.", "in_order": [{"state": "the surface before the step", "is": "a minimum", "energy_eV": 0.0, "lengths_Å": {"H93–N112": 3.66, "Sb101–O92": 4.43, "O92–H93": 1.0, "Sb101–N112": 1.98}, "bonded_neighbours_Å": {"O92": "H93 1.00, Si71 1.60", "H93": "O92 1.00", "Sb101": "N112 1.98, N103 2.08, O100 2.04", "N112": "C111 1.45, C113 1.46, Sb101 1.98"}, "bader_charges_e": {"O92": -1.5, "H93": 0.63, "Sb101": 1.71, "N112": -1.29}, "gap_eV": {"r²SCAN+rVV10": 3.95, "HSE06-D3(BJ)": 4.78}, "band_edges_from_the_vacuum_eV": {"r²SCAN+rVV10": {"highest_filled": -5.61, "lowest_empty": -1.66}, "HSE06-D3(BJ)": {"highest_filled": -6.22, "lowest_empty": -1.44}}, "dipole_e_Å": -0.01}, {"state": "the path's start", "is": "a minimum", "energy_eV": 0.11, "lengths_Å": {"H93–N112": 1.72, "Sb101–O92": 3.37, "O92–H93": 1.01, "Sb101–N112": 2.08}}, {"state": "the saddle", "is": "a saddle", "energy_eV": 0.22, "lengths_Å": {"H93–N112": 1.2, "Sb101–O92": 3.12, "O92–H93": 1.28, "Sb101–N112": 2.17}, "angles_deg": {"O92–H93–N112": 167, "Sb101–N112–H93": 91, "H93–O92–Sb101": 50, "N112–Sb101–O92": 52}, "imaginary_wavenumber_per_cm": 154, "bonded_neighbours_Å": {"O92": "Si71 1.57", "H93": "N112 1.20", "Sb101": "N103 1.99, N112 2.17, O100 2.02, Si79 3.22", "N112": "H93 1.20, C111 1.47, C113 1.47, Sb101 2.17"}, "bader_charges_e": {"O92": -1.56, "H93": 0.58, "Sb101": 1.78, "N112": -1.22}, "gap_eV": {"r²SCAN+rVV10": 3.75, "HSE06-D3(BJ)": 4.68}, "dipole_e_Å": 0.05}, {"state": "intermediate 1", "is": "a minimum", "energy_eV": 0.21, "lengths_Å": {"H93–N112": 1.08, "Sb101–O92": 2.86, "O92–H93": 1.5, "Sb101–N112": 2.23}}, {"state": "the path's end", "is": "a minimum", "energy_eV": -0.02, "lengths_Å": {"H93–N112": 1.02, "Sb101–O92": 2.2, "O92–H93": 2.25, "Sb101–N112": 2.3}, "bonded_neighbours_Å": {"O92": "Si71 1.60, Sb101 2.20", "H93": "N112 1.02", "Sb101": "N103 2.00, N112 2.30, O100 2.17, O92 2.20, Si71 3.05", "N112": "H93 1.02, C113 1.47, C111 1.47, Sb101 2.30"}, "bader_charges_e": {"O92": -1.54, "H93": 0.42, "Sb101": 1.81, "N112": -1.11}, "gap_eV": {"r²SCAN+rVV10": 3.78, "HSE06-D3(BJ)": 4.66}, "dipole_e_Å": 0.23}, {"state": "the surface after the step", "is": "a minimum", "lengths_Å": {"Sb101–O92": 2.01}, "bonded_neighbours_Å": {"O92": "Si71 1.61, Sb101 2.01", "Sb101": "N103 1.98, O92 2.01, O100 2.08"}, "bader_charges_e": {"O92": -1.49, "Sb101": 1.84}, "gap_eV": {"r²SCAN+rVV10": 3.25, "HSE06-D3(BJ)": 4.06}, "band_edges_from_the_vacuum_eV": {"r²SCAN+rVV10": {"highest_filled": -6.04, "lowest_empty": -2.79}, "HSE06-D3(BJ)": {"highest_filled": -6.58, "lowest_empty": -2.52}}, "dipole_e_Å": -0.25}, {"state": "the leaving gas", "is": "a molecule of C₂H₇N", "lengths_Å": {"H93–N112": 1.01}, "bonded_neighbours_Å": {"H93": "N112 1.01", "N112": "H93 1.01, C113 1.45, C111 1.45"}, "bader_charges_e": {"H93": 0.34, "N112": -1.03}, "homo_lumo_gap_eV": {"r²SCAN+rVV10": 5.14, "HSE06-D3(BJ)": 5.59}}]}, "structures": {"about": "Positions in Å of the reacting groups and the atoms that hold them, with the vacuum along +z. The slab is periodic in its plane, so two bonded atoms may be printed a cell apart. The minima and saddles are r²SCAN+rVV10's.", "the path's start": "Si71 10.29 0.66 14.51; Si79 11.21 6.55 14.81; O92 11.20 0.72 15.82; H93 11.24 1.52 16.43; O100 11.20 5.21 15.72; Sb101 12.62 3.76 15.64; N103 14.08 4.91 16.37; C111 10.84 3.53 18.20; N112 11.81 2.87 17.33; C113 12.86 2.21 18.09; H114 10.03 3.96 17.62; H115 11.29 4.32 18.81; H116 10.41 2.78 18.87; H117 13.56 1.70 17.42; H118 12.43 1.44 18.74; H119 13.44 2.91 18.71", "the saddle": "Si71 10.33 0.68 14.56; Si79 11.22 6.55 14.82; O92 11.22 0.85 15.84; H93 11.43 1.78 16.69; O100 11.21 5.20 15.74; Sb101 12.50 3.68 15.48; N103 14.07 4.68 16.16; C111 10.55 3.34 17.93; N112 11.74 2.77 17.30; C113 12.81 2.47 18.26; H114 9.70 3.28 17.24; H115 10.70 4.37 18.25; H116 10.29 2.73 18.80; H117 13.68 2.06 17.74; H118 12.45 1.71 18.96; H119 13.11 3.36 18.81", "the path's end": "Si71 10.35 0.67 14.52; Si79 11.27 6.62 15.02; O92 11.21 1.16 15.78; H93 10.96 2.02 17.85; O100 11.24 5.45 16.12; Sb101 11.36 3.34 15.61; N103 13.35 3.27 15.77; C111 9.83 3.64 18.41; N112 11.06 3.04 17.88; C113 12.25 3.41 18.66; H114 8.97 3.29 17.83; H115 9.91 4.72 18.33; H116 9.70 3.37 19.46; H117 13.12 2.88 18.27; H118 12.10 3.15 19.71; H119 12.40 4.48 18.56"}, "notes_on_the_results": {"doubts": ["The step draws O100 and O92, which are to hold Sb101, from 4.4 to 3.6 Å apart. Its energies include any strain of that, and may be far lower at a closer pair."]}, "run_times": ["search for the lowest product with the learned potential PET-MAD and D3(BJ), 2 runs (119 to 129 atoms): 649 to 1,004 s each on 16 vCPUs (AMD EPYC).", "first guesses at the step's saddles with the learned potential PET-MAD and D3(BJ), 2 runs (119 to 129 atoms): 549 to 605 s each on 16 vCPUs (AMD EPYC).", "relaxations with a learned potential, and not DFT, 2 runs (109 to 119 atoms): 18 to 54 s each on one shared H100.", "checks of the proposed structures with the learned potential PET-MAD and D3(BJ), 3 runs (119 to 129 atoms): 70 to 361 s each on 8 vCPUs (AMD EPYC, Intel Xeon).", "r²SCAN+rVV10 relaxation in our DFT code, with the learned potential PET-MAD choosing the steps, 11 runs (101 to 119 atoms): 30 to 209 s each on 16 vCPUs (AMD EPYC, Intel Xeon).", "r²SCAN+rVV10 single point in our DFT code, with a search for lower electronic states, 15 runs (101 to 119 atoms): 40 to 167 s each on 16 vCPUs (AMD EPYC, AMD EPYC 9755, Intel Xeon).", "r²SCAN+rVV10 relaxation of a molecule in our DFT code, with the learned potential PET-MAD choosing the steps (28 atoms): 65 s on 16 vCPUs (Intel Xeon).", "r²SCAN+rVV10 single point of a molecule in our DFT code, with a search for lower electronic states (28 atoms): 39 s on 16 vCPUs (Intel Xeon).", "search for the step's paths with the learned potential PET-MAD and D3(BJ) (119 atoms): 5,317 s on 16 vCPUs (AMD EPYC).", "searches for saddles and their ends with a learned potential, and not DFT, 3 runs (119 atoms): 37 to 257 s each on one shared H100.", "turning groups about their bonds, with no energies: 3 s on 4 vCPUs (AMD EPYC).", "r²SCAN+rVV10 search for saddles and their ends in our DFT code, with the learned potential PET-MAD choosing the steps (119 atoms): 1,682 s on 16 vCPUs (Intel Xeon).", "r²SCAN+rVV10 relaxation of a molecule in our DFT code, with the learned potential PET-MAD choosing the steps, 2 runs (10 atoms): 26 to 62 s each on 8 vCPUs (AMD EPYC, Intel Xeon).", "r²SCAN+rVV10 single point of a molecule in our DFT code, with a search for lower electronic states, 2 runs (10 atoms): 25 to 58 s each on 8 vCPUs (AMD EPYC, Intel Xeon).", "rev-vdW-DF2 single point in our DFT code, with a search for lower electronic states, 2 runs (109 to 119 atoms): 51 to 61 s each on 16 vCPUs (AMD EPYC).", "RPBE single point in our DFT code, with a search for lower electronic states, 2 runs (109 to 119 atoms): 30 to 70 s each on 16 vCPUs (AMD EPYC, Intel Xeon).", "HSE06-D3(BJ) single point in our DFT code, with a search for lower electronic states (109 atoms): 608 s on 16 vCPUs (Intel Xeon).", "ωB97M-V single point in our DFT code, with a search for lower electronic states, 2 runs (109 to 119 atoms): 27 s each on one H100.", "rev-vdW-DF2 single point of a molecule in our DFT code, with a search for lower electronic states (10 atoms): 13 s on 8 vCPUs (AMD EPYC).", "RPBE single point of a molecule in our DFT code, with a search for lower electronic states (10 atoms): 8 s on 8 vCPUs (AMD EPYC).", "HSE06-D3(BJ) single point of a molecule in our DFT code, with a search for lower electronic states (10 atoms): 17 s on 8 vCPUs (AMD EPYC).", "ωB97M-V single point of a molecule in our DFT code, with a search for lower electronic states (10 atoms): 45 s on 8 vCPUs (AMD EPYC).", "HSE06-D3(BJ) single point in our DFT code, with a search for lower electronic states (119 atoms): 14 s on one H100.", "rev-vdW-DF2 single points on 3 structures in our DFT code, with a search for lower electronic states (119 atoms): 126 s on 16 vCPUs (AMD EPYC).", "RPBE single points on 3 structures in our DFT code, with a search for lower electronic states (119 atoms): 156 s on 16 vCPUs (Intel Xeon).", "HSE06-D3(BJ) single points on 3 structures in our DFT code, with a search for lower electronic states (119 atoms): 748 s on 16 vCPUs (Intel Xeon).", "ωB97M-V single points on 3 structures in our DFT code, with a search for lower electronic states (119 atoms): 109 s on one H100.", "r²SCAN+rVV10 force constants by finite differences in our DFT code, 4 runs (109 to 119 atoms): 401 to 1,011 s each on 16 vCPUs (AMD EPYC).", "r²SCAN+rVV10 force constants by finite differences in our DFT code (10 atoms): 156 s on 8 vCPUs (AMD EPYC).", "single points of a molecule or a capped cluster in HSE06-D3(BJ), ωB97M-V, r²SCAN+rVV10, in a triple-zeta basis, in our DFT code, 5 runs (10 to 21 atoms): 6 to 19 s each on 8 vCPUs (AMD EPYC).", "CCSD(T) of a molecule or a capped cluster in a triple-zeta basis, with MP2 in a quadruple-zeta one, in our DFT code, 4 runs (11 to 21 atoms): 24 to 255 s each on 16 vCPUs (AMD EPYC, Intel Xeon).", "CCSD(T) of a molecule or a capped cluster in a triple-zeta basis, with MP2 in a quadruple-zeta one, in our DFT code (10 atoms): 14 s on 8 vCPUs (AMD EPYC)."]}